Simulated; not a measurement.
{"formula": "RbBiCoCl6", "space_group": "C2", "property": "magnetic ground state among collinear orders", "method": {"name": "r²SCAN+U+rVV10 (U = 2.3 eV on Co)", "program": "dft", "known_error": "On oxides and halides with a U in our tests, it told rightly whether a magnet has a net moment or is an antiferromagnet in 158 of 184, missed measured ordered moments by 0.3 μB on average, and gave an order to 10 of 11 that really have none. Its competing phases and elements may have used any of our builds. Put on one zero, their energies agreed within 0.13 meV per atom in nine of ten, but about one magnetic run in fifty ended in another state."}, "notes": ["The moments are spins alone, and a site's is that within a sphere whose radius is about 0.4 of its atom's shortest bond.", "A label such as Cl2 counts that element's sites, in the structure's order.", "The values with spin–orbit coupling rest on a further run, with no atom moved and the spins started along c. All the others leave it out.", "The crystal's structure is within 0.1 Å of space group P312.", "In our tests on five chlorides and bromides, the gap in r²SCAN with a U was up to 1.5 eV too narrow.", "With spin–orbit coupling a gap in r²SCAN+U+rVV10 is usually too narrow, so it needn't be nearer the real one than the gap without.", "With a U, an order of the d orbitals can distort a crystal far more than it really does."], "caution": "Some of these results are doubtful; see the notes after them.", "values": {"magnetic_order": "ferromagnetic", "kind_of_order_is_decided_in_this_method": false, "net_moment_μB_per_formula_unit": 3.0, "magnetisation_T": 0.13, "site_moments_μB": {"Co": 2.69, "Cl2": 0.03, "Cl1": 0.03, "Cl3": 0.03}, "with_spin_orbit": {"sizes_of_spin_moments_μB": {"Co": 2.69}, "net_spin_moment_μB_per_formula_unit": 3.0}, "without_it_on_the_same_k_points": {"sizes_of_spin_moments_μB": {"Co": 2.69}, "net_spin_moment_μB_per_formula_unit": 3.0}, "list_of_orders": [{"order": "spins opposed in all of the Co–Co pairs at 6.71 Å, half at 6.74 Å and none at 7.04 Å", "energy_meV_per_magnetic_atom": -0.1}, {"order": "spins opposed in all of the Co–Co pairs at 6.71 Å, half at 6.74 Å and all at 7.04 Å", "energy_meV_per_magnetic_atom": -0.1}, {"order": "spins opposed in none of the Co–Co pairs at 6.71 Å, none at 6.74 Å and all at 7.04 Å", "energy_meV_per_magnetic_atom": -0.1}, {"order": "parallel spins", "energy_meV_per_magnetic_atom": 0}]}, "structure": {"cell": {"a": 6.706, "b": 11.704, "c": 7.041, "beta": 90.07}, "sites": [["Rb", "2a", 0, 0, 0], ["Bi", "2b", 0, 0.3338, 0.5], ["Co", "2b", 0, 0.6665, 0.5], ["Cl", "4c", 0.1251, 0.5141, 0.7111], ["Cl", "4c", 0.162, 0.8081, 0.708], ["Cl", "4c", 0.2049, 0.1775, 0.7079]], "relaxed_in": "r²SCAN+U+rVV10 (U = 2.3 eV on Co)", "starting_structure": "a calculated one from the Alexandria database"}, "ground_state": {"method": "r²SCAN+U+rVV10", "program": "dft", "energy_above_hull_meV_per_atom": 40}, "notes_on_the_results": {"notes": ["By their coarse meshes of k-points, the list's energies can be several meV off.", "The lowest orders that were compared lie within 1 meV per magnetic atom of each other, so in this method the crystal would order only below about 10 K, if at all, unless other pairs of spins couple more strongly.", "The crystal's relaxation began in space group P312 with 9 atoms in the primitive cell, and didn't keep that symmetry.", "The magnetic order is undecided, since the lowest states are too close to rank with confidence. One of them has opposed spins and no net moment, and the values are for another.", "No state is clearly lower than this one, of those found from seven collinear starts. The list's distances and energies, per Co, are from rougher runs with fewer k-points, on the structure relaxed from parallel spins. With the full k-points, and relaxed only where that promised a gain, the best other state lies 0.1 meV per Co lower. That is so slight that parallel spins are shown by convention. In the rougher runs, an opposed order at 0.0 meV per Co has a gap in r²SCAN+U+rVV10 that is 0.11 eV wider than parallel spins'. The list leaves out further states, from 0.0 up.", "The electrons with a U may settle in several states, and this is the lowest that a search found in this cell. The orbitals with a U have less symmetry than the starting structure, and the atoms were free to follow. A run that starts from free atoms' orbitals, with high parallel spins, ends instead in another insulating state. That lies 3 meV per atom above the lowest state that a search of the orbitals finds, with both on a starting guess that a learned potential had relaxed and DFT hadn't."]}}